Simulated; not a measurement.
{"formula": "C25H35NO4", "space_group": "P1", "property": "Bader charges", "method": {"name": "r²SCAN+rVV10, with Bader's analysis of the density", "program": "our DFT code", "known_error": "In our tests on over 100 crystals, our DFT code's and VASP's mean charges of an element differed by 0.01 e in the median, and by about 0.3 e at most, in perchlorates, where our DFT code's match a calculation with all the electrons."}, "notes": ["Sites are numbered by element in the order of the structure's list, and are given only where an element's atoms differ by 0.05 e or more.", "A Bader charge is not an oxidation state: in a salt it's usually smaller, and in an alloy it also counts how the atoms share the space.", "Our own script averages the atoms' charges, and gives any maximum of the density on a bond between two like atoms of a non-metal or metalloid to those atoms.", "The remaining notes are on the crystal's structure and ground state.", "In a crystal of molecules, the gap in r²SCAN+rVV10 was typically 35 to 45% narrower than by G₀W₀ in our tests."], "values": {"mean_charges_e": {"C": 0.18, "H": 0.04, "O": -1.16, "N": -1.28}, "charges_of_unlike_sites_e": {"C1": 0.55, "C2": -0.03, "C3": -0.05, "C4": 0.04, "C5": -0.04, "C6": -0.04, "C7": 0.02, "C8": 1.04, "C9": 0.44, "C10": 1.49, "C11": 0.02, "C12": 0.53, "C13": 0.01, "C14": 0.31, "C15": -0.01, "C16": 0.06, "C17": 0.02, "C18": -0.02, "C19": 0.32, "C20": 0.01, "C21": -0.02, "C22": 0.07, "C23": -0.03, "C24": -0.05, "C25": -0.02, "H1": 0.04, "H2": 0.0, "H3": 0.04, "H4": 0.01, "H5": -0.02, "H6": 0.08, "H7": 0.05, "H8": 0.01, "H9": 0.02, "H10": 0.0, "H11": 0.05, "H12": 0.05, "H13": 0.01, "H14": 0.01, "H15": -0.02, "H16": 0.09, "H17": 0.01, "H18": 0.03, "H19": 0.0, "H20": -0.01, "H21": 0.01, "H22": 0.03, "H23": -0.01, "H24": 0.0, "H25": 0.0, "H26": 0.05, "H27": 0.0, "H28": 0.03, "H29": 0.07, "H30": 0.07, "H31": 0.58, "H32": 0.0, "H33": 0.01, "H34": -0.01, "H35": -0.01, "O1": -1.11, "O2": -1.12, "O3": -1.26, "O4": -1.13}, "mean_basin_volumes_Å3": {"C": 8.8, "H": 6.8, "O": 15.5, "N": 11.0}}, "structure": {"cell": {"a": 7.763, "b": 7.785, "c": 9.89, "alpha": 91.95, "beta": 106.73, "gamma": 106.75}, "sites": [["C", "1a", 0, 0, 0], ["C", "1a", 0.0046, 0.0072, 0.1529], ["C", "1a", -0.0003, 0.026, 0.4339], ["C", "1a", 0.0232, 0.6363, 0.6418], ["C", "1a", 0.1345, 0.1498, 0.2535], ["C", "1a", 0.1327, 0.1581, 0.3936], ["C", "1a", 0.1085, 0.5339, 0.5577], ["C", "1a", 0.1301, 0.8963, 0.97], ["C", "1a", 0.1815, 0.7697, 0.7616], ["C", "1a", 0.2318, 0.6903, 0.1081], ["C", "1a", 0.2549, 0.6601, 0.502], ["C", "1a", 0.3378, 0.9775, 0.0577], ["C", "1a", 0.3376, 0.891, 0.7116], ["C", "1a", 0.3851, 0.2793, 0.9653], ["C", "1a", 0.3908, 0.8498, 0.1369], ["C", "1a", 0.4164, 0.7857, 0.6241], ["C", "1a", 0.5737, 0.4122, 0.9672], ["C", "1a", 0.5614, 0.9145, 0.5685], ["C", "1a", 0.6448, 0.2091, 0.1341], ["C", "1a", 0.7044, 0.4085, 0.1156], ["C", "1a", 0.6871, 0.4219, 0.5716], ["C", "1a", 0.8693, 0.509, 0.6943], ["C", "1a", 0.876, 0.8718, 0.1945], ["C", "1a", 0.8731, 0.8817, 0.334], ["C", "1a", 0.9355, 0.3643, 0.7752], ["H", "1a", -0.0046, 0.0348, 0.5425], ["H", "1a", -0.0041, 0.4412, 0.4698], ["H", "1a", 0.051, 0.1381, 0.9754], ["H", "1a", 0.066, 0.4232, 0.863], ["H", "1a", 0.1766, 0.4495, 0.6272], ["H", "1a", 0.2328, 0.2582, 0.2221], ["H", "1a", 0.2336, 0.2701, 0.4706], ["H", "1a", 0.1885, 0.7421, 0.4287], ["H", "1a", 0.2429, 0.6953, 0.8443], ["H", "1a", 0.2796, 0.9837, 0.6455], ["H", "1a", 0.3106, 0.3477, 1.0161], ["H", "1a", 0.2925, 0.2151, 0.8592], ["H", "1a", 0.3096, 0.5826, 0.4397], ["H", "1a", 0.4522, 0.9728, 0.8041], ["H", "1a", 0.4859, 0.7018, 0.6939], ["H", "1a", 0.5282, 0.861, 0.209], ["H", "1a", 0.4922, -0.0117, 0.4892], ["H", "1a", 0.5626, 0.5463, 0.9473], ["H", "1a", 0.5762, 0.3399, 0.6113], ["H", "1a", 0.6304, 0.8406, 0.5167], ["H", "1a", 0.6243, 0.3637, 0.8856], ["H", "1a", 0.6656, 0.184, 0.245], ["H", "1a", 0.634, 0.5238, 0.515], ["H", "1a", 0.6748, 0.4865, 0.1955], ["H", "1a", 0.6703, 1.0145, 0.6533], ["H", "1a", 0.7191, 0.1344, 0.0888], ["H", "1a", 0.7075, 0.332, 0.4944], ["H", "1a", 0.7709, 0.7759, 0.3646], ["H", "1a", 0.7755, 0.7625, 0.1153], ["H", "1a", 0.8545, 0.4616, 0.1261], ["H", "1a", 0.8216, 0.8866, 0.8176], ["H", "1a", 0.8295, 0.2875, 0.8213], ["H", "1a", 0.8365, 0.5927, 0.7686], ["H", "1a", 0.9583, 0.2673, 0.7049], ["H", "1a", 0.9552, 0.7188, 0.5703], ["O", "1a", 0.0762, 0.7196, 0.0105], ["O", "1a", 0.0973, 0.8849, 0.8227], ["O", "1a", 0.2142, 0.5436, 0.1507], ["O", "1a", 0.8122, 0.9139, 0.9109], ["N", "1a", 0.4425, 0.1437, 0.0526]], "relaxed_in": "r²SCAN+rVV10", "starting_structure": "a measured one from the Crystallography Open Database"}, "ground_state": {"method": "r²SCAN+rVV10", "program": "our DFT code", "energy_above_hull_meV_per_atom": 133, "magnetic_order": "none"}, "notes_on_the_results": {"notes": ["The basins leave out 2% of the cell, where the density is under 0.001 electrons per bohr³.", "The remaining notes are on the crystal's structure and ground state.", "Its volume ends 8% smaller than in the measured structure from which it began. The calculation leaves out thermal and zero-point expansion."]}, "run_times": {"this_property": ["Our DFT code, r²SCAN+rVV10 single point with Bader charges (65 atoms, 80 k-points): 56 s on 16 vCPUs (AMD EPYC)."]}}